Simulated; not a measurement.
{"formula": "Ca3PdZn8", "space_group": "R-3m", "property": "orbital make-up of the electronic states", "method": {"name": "r²SCAN, with Löwdin's projections of the states", "program": "our DFT code", "known_error": "In our tests on 61 crystals, our DFT code and VASP agreed within 0.05 eV on a centre and 1 point on a share nine times in ten, but another choice of orbitals often changes a share by 10 to 60% of itself, and typically moves a centre by 0.1 eV, or by 0.3 for an early metal's d and 0.7 for a metal's p."}, "notes": ["Our DFT code projects the states on free atoms' orbitals, made orthogonal by Löwdin's method, and our own script averages over energy, so counts and shares are approximate.", "A shell's centre is the mean energy of the middle 80% of its filled states, over all its element's atoms, and its marks are the means around their 10% and 90% points. Its count includes its share of the bonds, so a formally empty shell has one too.", "In our tests against measurement (in arXiv:1505.05245 and arXiv:2007.11150), r²SCAN put the d states of Zn and Cd 1.6 to 3.2 eV too high.", "Energies are from the Fermi level, and states are counted down to −12 eV, or −17 for Zn 3d. A shell may have gaps between its marks, so its centre is a mean and needn't be a level. Weight in a distant band can pull a mark far out, and the centre too.", "Densities of states are of both spins, and are converged to about 5%, except beside narrow peaks and in dips. Those at the Fermi level are averaged over about 0.1 eV, so beside a steep edge they take in its tail.", "The empty d shell of Ca is projected on for the shares, and not for the counts.", "The d shell of Ca is wide enough to take in part of the neighbours' states, so its weight at the Fermi level can be too high."], "caution": "Some of these results are doubtful; see the notes after them.", "structure": {"cell": {"a": 5.386, "c": 25.965}, "sites": [["Ca", "3a", 0, 0, 0], ["Ca", "6c", 0, 0, 0.1439], ["Pd", "3b", 0, 0, 0.5], ["Zn", "6c", 0, 0, 0.3328], ["Zn", "18h", 0.166, 0.834, 0.415]], "relaxed_in": "r²SCAN", "starting_structure": "a guess, made by putting other elements into another crystal's structure, and relaxing or resizing it with learned potentials"}, "values": {"filled_shells": {"Pd 4d": {"electrons_per_atom": 9.6, "centre_eV": -3.22, "lower_mark_eV": -4.1, "upper_mark_eV": -2.3}, "Zn 3d": {"electrons_per_atom": 10.0, "centre_eV": -7.47, "lower_mark_eV": -8.0, "upper_mark_eV": -7.0}}, "states_at_the_fermi_level_per_eV_per_atom": 0.43, "mean_states_per_eV_per_atom_in_ranges_from_the_fermi_level": {"−1.5 to 0 eV": 0.39, "−0.3 to 0 eV": 0.45, "0 to 0.3 eV": 0.39, "0 to 1.5 eV": 0.35}, "shares_at_the_fermi_level_percent": {"Ca 3d": 35, "Pd 4d": 3, "Zn 3d": 1, "the rest": 61}, "states_at_the_fermi_level_per_eV_per_atom_of_its_element": {"Ca 3d": 0.6, "Pd 4d": 0.16, "Zn 3d": 0.008}}, "ground_state": {"method": "r²SCAN", "program": "our DFT code", "energy_above_hull_meV_per_atom": 3, "magnetic_order": "none"}, "notes_on_the_results": {"notes": ["Within 1.5 eV of the Fermi level the density of states, per eV and atom and averaged over about 0.1 eV, is highest (0.47) at −0.55 eV. Within 1.5 eV of the Fermi level it is lowest (0.27) at −1.45 eV.", "The rest of the states lies in shells that aren't named, such as most elements' outer s, or in no orbital, as between the atoms. At the Fermi level it is so large that the named shells are a poor description. Most metals' empty p shells aren't projected on, so their neighbours' counts and shares take in part of that weight."]}, "run_times": {"this_property": ["Our DFT code, r²SCAN single point with density of states, 2 runs (12 atoms, 8×8×8 k-mesh, 14×14×14 k-mesh for the density of states): 33 to 34 s each on 16 vCPUs (AMD EPYC).", "Of these, the runs added for the analysis of the shells (methods run: r²SCAN) used 8.8 vCPU-minutes.", "Of these, the runs added for the analysis of the Fermi level (methods run: r²SCAN) used 9.1 vCPU-minutes.", "A calculation may also rest on runs that weren't added for it."]}}